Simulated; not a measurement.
{"material": "amorphous Si₀.₇Hf₀.₃O₂ on 4H-SiC", "family": "amorphous insulators on GaN and silicon carbide", "design": {"channel": "4H-SiC", "host": "Si", "guest": "Hf", "share": 0.3, "nitrogen": 0}, "what": "one periodic stack of amorphous Si₀.₇Hf₀.₃O₂ and 4H-SiC(0001), with two interfaces", "formula": "Hf10C120H24O80Si144", "method": "Quenched from the melt with the learned potential PET-MAD, and partly relaxed in r²SCAN with the channel's inner planes held. The barriers use this stack's line-up, HSE06 edges for the channel, and dielectric-dependent PBE0 edges for the vibrating glass. The channel is two mirrored halves, whose backs are capped with hydrogen and face each other across a gap.", "check_against_measurements": {"summary": "Barriers for holes were compared with 18 photoemission values from three groups, mostly of simple oxides on GaN. A change of insulator within one group's values was 0.63 eV off, against 1.03 eV for predicting no change, but among the metal oxides alone it was hardly better than predicting no change. Barriers for electrons failed the same check (1.6 eV off, no better than no change), and oxynitrides, the interface's own dipole and the other properties are unchecked.", "properties": {"barrier for holes": {"bar": "missed, with an error in a change of 0.63 eV, where 0.5 was allowed and predicting no change gives 1.03", "least_change_taken_as_resolved": "0.65 eV"}}, "failed": {"barrier for electrons": "an error in a change of 1.63 eV, against a bar of 0.50 and 1.60 for predicting no change"}}, "known_limit": "Against 12 measured cases on GaN and SiC, ten of this method's conduction edges were within about 0.8 eV, as often high as low. MgO's was about 3 eV too low, and that of an oxide of Al and Ti 1.5 eV too high. So a change in the barrier for electrons between insulators was no better than predicting none.", "caveats": ["By our own rule, a cell is partly crystallised if its cations' strongest Bragg peak is over half a perfect crystal's. Glassy ones have 0.15 to 0.4 of it, and some lie between.", "The hybrid's gaps of these glasses can miss those of real films by about 2 eV either way. Silica's is 9.9 eV against a measured 8.9 (Afanas'ev and Stesmans, 2000), and MgO's barriers on GaN are 2.3 eV for holes and 0.1 for electrons, against a measured 1.2 and 2.8 (Supardan and colleagues, 2019)."], "against_photoemission": "This very pair wasn't compared. In the check's SiO₂ on 4H-SiC, the insulator's conduction edge over the channel's valence edge is 0.13 eV above one group's measured value, and the barrier for holes is 0.88 eV above one group's measured value. This design may miss by another amount.", "quench_ps": 13.8, "partly_crystallised": false, "strongest_bragg_peak_of_the_cations": 0.212, "barriers_ev": {"electrons": 1.286, "holes": 4.022}, "r2scan_gap_at_one_k_point_ev": 3.052, "largest_force_left_ev_angstrom": 0.084, "structure_from_learned_potential": {"lattice_angstrom": [[9.228, 5.328, 0.0], [-9.228, 5.328, 0.0], [0.0, 0.0, 45.657]], "sites_fractional": [["Si", 0.9974, 0.503, 0.5982], ["Si", 0.1642, 0.8351, 0.5985], ["Si", 0.0004, 0.0019, 0.599], ["Si", 0.1642, 0.3332, 0.5999], ["Si", 0.3294, 0.6678, 0.6025], ["Si", 0.3289, 0.1705, 0.5991], ["Si", 0.5024, 0.4976, 0.6015], ["Si", 0.6642, 0.8301, 0.602], ["Si", 0.4982, 0.0048, 0.6003], ["Si", 0.6649, 0.3329, 0.6001], ["Si", 0.831, 0.6672, 0.5986], ["Si", 0.8311, 0.1661, 0.6031], ["C", 0.168, 0.6689, 0.5857], ["C", 0.3306, 0.0027, 0.5865], ["C", 0.1639, 0.1686, 0.5846], ["C", 0.3337, 0.5024, 0.5885], ["C", 0.4981, 0.8338, 0.5886], ["C", 0.4979, 0.3317, 0.5858], ["C", 0.6647, 0.6671, 0.5866], ["C", 0.83, 0.9986, 0.5879], ["C", 0.6673, 0.167, 0.5868], ["C", 0.8298, 0.5001, 0.5852], ["C", 0.9978, 0.8346, 0.5852], ["C", 0.9972, 0.3338, 0.5874], ["Si", 0.1676, 0.667, 0.5448], ["Si", 0.333, 0.0008, 0.545], ["Si", 0.1664, 0.1671, 0.5443], ["Si", 0.3335, 0.5007, 0.546], ["Si", 0.4996, 0.8331, 0.546], ["Si", 0.4996, 0.3331, 0.545], ["Si", 0.6662, 0.6668, 0.5453], ["Si", 0.8322, 0.9996, 0.5458], ["Si", 0.6672, 0.1667, 0.5455], ["Si", 0.8323, 0.4997, 0.5446], ["Si", 0.9996, 0.8336, 0.5445], ["Si", 0.999, 0.3328, 0.5455], ["C", 0.1667, 0.5, 0.5314], ["C", 0.3333, 0.8333, 0.5314], ["C", 0.1667, 1.0, 0.5314], ["C", 0.3333, 0.3333, 0.5314], ["C", 0.5, 0.6667, 0.5314], ["C", 0.5, 0.1667, 0.5314], ["C", 0.6667, 0.5, 0.5314], ["C", 0.8333, 0.8333, 0.5314], ["C", 0.6667, 1.0, 0.5314], ["C", 0.8333, 0.3333, 0.5314], ["C", 0.0, 0.6667, 0.5314], ["C", 0.0, 0.1667, 0.5314], ["Si", 0.1667, 0.5, 0.4899], ["Si", 0.3333, 0.8333, 0.4899], ["Si", 0.1667, 1.0, 0.4899], ["Si", 0.3333, 0.3333, 0.4899], ["Si", 0.5, 0.6667, 0.4899], ["Si", 0.5, 0.1667, 0.4899], ["Si", 0.6667, 0.5, 0.4899], ["Si", 0.8333, 0.8333, 0.4899], ["Si", 0.6667, 1.0, 0.4899], ["Si", 0.8333, 0.3333, 0.4899], ["Si", 0.0, 0.6667, 0.4899], ["Si", 0.0, 0.1667, 0.4899], ["C", 0.1667, 0.6667, 0.4761], ["C", 0.3333, 0.0, 0.4761], ["C", 0.1667, 0.1667, 0.4761], ["C", 0.3333, 0.5, 0.4761], ["C", 0.5, 0.8333, 0.4761], ["C", 0.5, 0.3333, 0.4761], ["C", 0.6667, 0.6667, 0.4761], ["C", 0.8333, 0.0, 0.4761], ["C", 0.6667, 0.1667, 0.4761], ["C", 0.8333, 0.5, 0.4761], ["C", 0.0, 0.8333, 0.4761], ["C", 0.0, 0.3333, 0.4761], ["Si", 0.1667, 0.6667, 0.4348], ["Si", 0.3333, 0.0, 0.4348], ["Si", 0.1667, 0.1667, 0.4348], ["Si", 0.3333, 0.5, 0.4348], ["Si", 0.5, 0.8333, 0.4348], ["Si", 0.5, 0.3333, 0.4348], ["Si", 0.6667, 0.6667, 0.4348], ["Si", 0.8333, 0.0, 0.4348], ["Si", 0.6667, 0.1667, 0.4348], ["Si", 0.8333, 0.5, 0.4348], ["Si", 0.0, 0.8333, 0.4348], ["Si", 0.0, 0.3333, 0.4348], ["C", 1.0, 0.5, 0.4211], ["C", 0.1667, 0.8333, 0.4211], ["C", 0.0, 0.0, 0.4211], ["C", 0.1667, 0.3333, 0.4211], ["C", 0.3333, 0.6667, 0.4211], ["C", 0.3333, 0.1667, 0.4211], ["C", 0.5, 0.5, 0.4211], ["C", 0.6667, 0.8333, 0.4211], ["C", 0.5, 1.0, 0.4211], ["C", 0.6667, 0.3333, 0.4211], ["C", 0.8333, 0.6667, 0.4211], ["C", 0.8333, 0.1667, 0.4211], ["Si", 1.0, 0.5, 0.3796], ["Si", 0.1667, 0.8333, 0.3796], ["Si", 0.0, 0.0, 0.3796], ["Si", 0.1667, 0.3333, 0.3796], ["Si", 0.3333, 0.6667, 0.3796], ["Si", 0.3333, 0.1667, 0.3796], ["Si", 0.5, 0.5, 0.3796], ["Si", 0.6667, 0.8333, 0.3796], ["Si", 0.5, 1.0, 0.3796], ["Si", 0.6667, 0.3333, 0.3796], ["Si", 0.8333, 0.6667, 0.3796], ["Si", 0.8333, 0.1667, 0.3796], ["C", 0.1667, 0.6667, 0.3658], ["C", 0.3333, 0.0, 0.3658], ["C", 0.1667, 0.1667, 0.3658], ["C", 0.3333, 0.5, 0.3658], ["C", 0.5, 0.8333, 0.3658], ["C", 0.5, 0.3333, 0.3658], ["C", 0.6667, 0.6667, 0.3658], ["C", 0.8333, 0.0, 0.3658], ["C", 0.6667, 0.1667, 0.3658], ["C", 0.8333, 0.5, 0.3658], ["C", 0.0, 0.8333, 0.3658], ["C", 0.0, 0.3333, 0.3658], ["H", 0.1667, 0.6667, 0.3424], ["H", 0.3333, 0.0, 0.3424], ["H", 0.1667, 0.1667, 0.3424], ["H", 0.3333, 0.5, 0.3424], ["H", 0.5, 0.8333, 0.3424], ["H", 0.5, 0.3333, 0.3424], ["H", 0.6667, 0.6667, 0.3424], ["H", 0.8333, 0.0, 0.3424], ["H", 0.6667, 0.1667, 0.3424], ["H", 0.8333, 0.5, 0.3424], ["H", 0.0, 0.8333, 0.3424], ["H", 0.0, 0.3333, 0.3424], ["Si", 0.0031, 0.5052, 0.0001], ["Si", 0.1657, 0.8392, 0.0028], ["Si", 0.0006, 0.0057, 0.9992], ["Si", 0.1668, 0.3372, 0.0016], ["Si", 0.3378, 0.6738, 0.9992], ["Si", 0.3353, 0.1714, 0.9999], ["Si", 0.4984, 0.498, 0.9985], ["Si", 0.6676, 0.8367, 0.0001], ["Si", 0.4959, 0.9992, 0.9989], ["Si", 0.6723, 0.3377, 0.9989], ["Si", 0.8362, 0.6733, 0.9998], ["Si", 0.8358, 0.1719, 0.9999], ["C", 0.1702, 0.6713, 0.014], ["C", 0.335, 0.0053, 0.014], ["C", 0.1677, 0.169, 0.0138], ["C", 0.336, 0.5053, 0.013], ["C", 0.502, 0.8376, 0.0137], ["C", 0.5036, 0.336, 0.0133], ["C", 0.6652, 0.6668, 0.0126], ["C", 0.8343, 0.0037, 0.0137], ["C", 0.6652, 0.1673, 0.0122], ["C", 0.8354, 0.5049, 0.0133], ["C", 0.9986, 0.8391, 0.0147], ["C", 0.0001, 0.3378, 0.0145], ["Si", 0.1674, 0.6669, 0.0552], ["Si", 0.3342, 0.0014, 0.0553], ["Si", 0.1665, 0.1663, 0.0551], ["Si", 0.3342, 0.5015, 0.0548], ["Si", 0.5003, 0.8342, 0.055], ["Si", 0.5009, 0.334, 0.0548], ["Si", 0.6661, 0.6662, 0.0546], ["Si", 0.8337, 0.0007, 0.055], ["Si", 0.6661, 0.1665, 0.0545], ["Si", 0.8334, 0.5008, 0.0549], ["Si", 0.9993, 0.8345, 0.0555], ["Si", 0.9998, 0.3341, 0.0554], ["C", 0.1667, 0.5, 0.0688], ["C", 0.3333, 0.8333, 0.0688], ["C", 0.1667, 1.0, 0.0688], ["C", 0.3333, 0.3333, 0.0688], ["C", 0.5, 0.6667, 0.0688], ["C", 0.5, 0.1667, 0.0688], ["C", 0.6667, 0.5, 0.0688], ["C", 0.8333, 0.8333, 0.0688], ["C", 0.6667, 1.0, 0.0688], ["C", 0.8333, 0.3333, 0.0688], ["C", 0.0, 0.6667, 0.0688], ["C", 0.0, 0.1667, 0.0688], ["Si", 0.1667, 0.5, 0.1103], ["Si", 0.3333, 0.8333, 0.1103], ["Si", 0.1667, 1.0, 0.1103], ["Si", 0.3333, 0.3333, 0.1103], ["Si", 0.5, 0.6667, 0.1103], ["Si", 0.5, 0.1667, 0.1103], ["Si", 0.6667, 0.5, 0.1103], ["Si", 0.8333, 0.8333, 0.1103], ["Si", 0.6667, 1.0, 0.1103], ["Si", 0.8333, 0.3333, 0.1103], ["Si", 0.0, 0.6667, 0.1103], ["Si", 0.0, 0.1667, 0.1103], ["C", 0.1667, 0.6667, 0.1241], ["C", 0.3333, 0.0, 0.1241], ["C", 0.1667, 0.1667, 0.1241], ["C", 0.3333, 0.5, 0.1241], ["C", 0.5, 0.8333, 0.1241], ["C", 0.5, 0.3333, 0.1241], ["C", 0.6667, 0.6667, 0.1241], ["C", 0.8333, 0.0, 0.1241], ["C", 0.6667, 0.1667, 0.1241], ["C", 0.8333, 0.5, 0.1241], ["C", 0.0, 0.8333, 0.1241], ["C", 0.0, 0.3333, 0.1241], ["Si", 0.1667, 0.6667, 0.1655], ["Si", 0.3333, 0.0, 0.1655], ["Si", 0.1667, 0.1667, 0.1655], ["Si", 0.3333, 0.5, 0.1655], ["Si", 0.5, 0.8333, 0.1655], ["Si", 0.5, 0.3333, 0.1655], ["Si", 0.6667, 0.6667, 0.1655], ["Si", 0.8333, 0.0, 0.1655], ["Si", 0.6667, 0.1667, 0.1655], ["Si", 0.8333, 0.5, 0.1655], ["Si", 0.0, 0.8333, 0.1655], ["Si", 0.0, 0.3333, 0.1655], ["C", 1.0, 0.5, 0.1791], ["C", 0.1667, 0.8333, 0.1791], ["C", 0.0, 0.0, 0.1791], ["C", 0.1667, 0.3333, 0.1791], ["C", 0.3333, 0.6667, 0.1791], ["C", 0.3333, 0.1667, 0.1791], ["C", 0.5, 0.5, 0.1791], ["C", 0.6667, 0.8333, 0.1791], ["C", 0.5, 1.0, 0.1791], ["C", 0.6667, 0.3333, 0.1791], ["C", 0.8333, 0.6667, 0.1791], ["C", 0.8333, 0.1667, 0.1791], ["Si", 1.0, 0.5, 0.2206], ["Si", 0.1667, 0.8333, 0.2206], ["Si", 0.0, 0.0, 0.2206], ["Si", 0.1667, 0.3333, 0.2206], ["Si", 0.3333, 0.6667, 0.2206], ["Si", 0.3333, 0.1667, 0.2206], ["Si", 0.5, 0.5, 0.2206], ["Si", 0.6667, 0.8333, 0.2206], ["Si", 0.5, 1.0, 0.2206], ["Si", 0.6667, 0.3333, 0.2206], ["Si", 0.8333, 0.6667, 0.2206], ["Si", 0.8333, 0.1667, 0.2206], ["C", 0.1667, 0.6667, 0.2344], ["C", 0.3333, 0.0, 0.2344], ["C", 0.1667, 0.1667, 0.2344], ["C", 0.3333, 0.5, 0.2344], ["C", 0.5, 0.8333, 0.2344], ["C", 0.5, 0.3333, 0.2344], ["C", 0.6667, 0.6667, 0.2344], ["C", 0.8333, 0.0, 0.2344], ["C", 0.6667, 0.1667, 0.2344], ["C", 0.8333, 0.5, 0.2344], ["C", 0.0, 0.8333, 0.2344], ["C", 0.0, 0.3333, 0.2344], ["H", 0.1667, 0.6667, 0.2578], ["H", 0.3333, 0.0, 0.2578], ["H", 0.1667, 0.1667, 0.2578], ["H", 0.3333, 0.5, 0.2578], ["H", 0.5, 0.8333, 0.2578], ["H", 0.5, 0.3333, 0.2578], ["H", 0.6667, 0.6667, 0.2578], ["H", 0.8333, 0.0, 0.2578], ["H", 0.6667, 0.1667, 0.2578], ["H", 0.8333, 0.5, 0.2578], ["H", 0.0, 0.8333, 0.2578], ["H", 0.0, 0.3333, 0.2578], ["O", 0.1124, 0.6553, 0.7883], ["O", 0.501, 0.8849, 0.9121], ["Hf", 0.2049, 0.6567, 0.7508], ["O", 0.8546, 0.6962, 0.9639], ["O", 0.5917, 0.1101, 0.8563], ["Si", 0.9856, 0.688, 0.7937], ["O", 0.4838, 0.4714, 0.9625], ["Si", 0.5001, 0.5762, 0.7029], ["O", 0.629, 0.0211, 0.7602], ["O", 0.3279, 0.0702, 0.8338], ["O", 0.9644, 0.5245, 0.7278], ["O", 0.4833, 0.7175, 0.686], ["O", 0.2104, 0.608, 0.6977], ["O", 0.8322, 0.1611, 0.6384], ["Hf", 0.8289, 0.1617, 0.6829], ["O", 0.0074, 0.5201, 0.9645], ["O", 0.4857, 0.0119, 0.6352], ["O", 0.4188, 0.4243, 0.6878], ["O", 0.6553, 0.8091, 0.6381], ["O", 0.3564, 0.3956, 0.7861], ["Si", 0.1809, 0.993, 0.8133], ["O", 0.9581, 0.7757, 0.9123], ["Si", 0.4371, 0.7906, 0.8795], ["O", 0.9987, 0.5328, 0.6332], ["O", 0.2412, 0.7737, 0.9222], ["O", 0.3543, 0.8569, 0.8595], ["Hf", 0.6974, 0.0537, 0.8879], ["O", 0.8491, 0.0556, 0.8394], ["Si", 0.7324, 0.3971, 0.7906], ["Si", 0.7814, 0.9391, 0.811], ["O", 0.706, 0.2122, 0.9126], ["Si", 0.8088, 0.6383, 0.8989], ["O", 0.6909, 0.6789, 0.9092], ["O", 0.0923, 0.2504, 0.8622], ["O", 0.8526, 0.6752, 0.6347], ["Hf", 0.8313, 0.1706, 0.7596], ["O", 0.0541, 0.8188, 0.8231], ["O", 0.6212, 0.0643, 0.6845], ["O", 0.2135, 0.9986, 0.7793], ["O", 0.6117, 0.8552, 0.8046], ["O", 0.3424, 0.185, 0.9639], ["Si", 0.0164, 0.0993, 0.8477], ["Si", 0.4453, 0.0027, 0.8397], ["O", 0.4477, 0.555, 0.7367], ["O", 0.4706, 0.9774, 0.9627], ["O", 0.5837, 0.336, 0.809], ["Si", 0.03, 0.5327, 0.6944], ["O", 0.3173, 0.6685, 0.6394], ["Hf", 0.0464, 0.6903, 0.9404], ["Hf", 0.5496, 0.3624, 0.6672], ["O", 0.3542, 0.697, 0.9631], ["O", 0.1415, 0.8192, 0.6342], ["Si", 0.1115, 0.9014, 0.7506], ["O", 0.0242, 0.0202, 0.6347], ["Si", 0.9119, 0.8002, 0.8458], ["Si", 0.158, 0.168, 0.6489], ["O", 0.8407, 0.6524, 0.8635], ["Si", 0.1017, 0.1502, 0.7183], ["O", 0.7966, 0.9548, 0.685], ["Si", 0.4092, 0.3247, 0.9419], ["Si", 0.3343, 0.7171, 0.6734], ["Hf", 0.3937, 0.3092, 0.8199], ["O", 0.8413, 0.5556, 0.8062], ["Si", 0.3876, 0.8344, 0.9416], ["O", 0.7132, 0.4343, 0.7566], ["O", 0.8118, 0.8091, 0.8208], ["O", 0.662, 0.332, 0.6353], ["O", 0.1581, 0.8452, 0.9676], ["O", 0.3996, 0.7664, 0.7652], ["O", 0.1615, 0.3312, 0.9665], ["O", 0.438, 0.156, 0.6797], ["O", 0.7736, 0.2549, 0.7252], ["O", 0.1799, 0.4582, 0.7553], ["Hf", 0.0087, 0.2155, 0.9382], ["O", 0.8752, 0.0378, 0.7841], ["O", 0.8084, 0.4969, 0.9131], ["O", 0.4502, 0.9673, 0.8055], ["O", 0.6888, 0.3426, 0.9631], ["O", 0.1577, 0.3105, 0.6357], ["O", 0.6734, 0.8357, 0.9643], ["O", 0.1331, 0.1613, 0.6834], ["O", 0.3086, 0.1809, 0.6352], ["O", 0.9646, 0.7786, 0.7679], ["O", 0.8502, 0.0282, 0.9119], ["O", 0.966, 0.3783, 0.6807], ["O", 0.8506, 0.1858, 0.9644], ["O", 0.1902, 0.8265, 0.7353], ["Si", 0.3075, 0.4192, 0.7538], ["Si", 0.5208, 0.9019, 0.7829], ["O", 0.1262, 0.1092, 0.8199], ["O", 0.3849, 0.3996, 0.8543], ["O", 0.3407, 0.6218, 0.8838], ["O", 0.243, 0.2679, 0.736], ["O", 0.5996, 0.8603, 0.8669], ["Si", 0.675, 0.8053, 0.6731], ["Hf", 0.2471, 0.4093, 0.8867], ["Hf", 0.8189, 0.8471, 0.937], ["O", 0.006, 0.6592, 0.6804], ["O", 0.9599, 0.1686, 0.7235], ["O", 0.2859, 0.3101, 0.919], ["O", 0.522, 0.4899, 0.6359], ["O", 0.0667, 0.3667, 0.9094], ["O", 0.5293, 0.323, 0.9199], ["Si", 0.7789, 0.4093, 0.7264], ["O", 0.3489, 0.8699, 0.68], ["O", 0.9964, 0.9511, 0.8637], ["O", 0.7057, 0.4322, 0.6981], ["Si", 0.684, 0.3363, 0.9276], ["Si", 0.9968, 0.6748, 0.646], ["Si", 0.4726, 0.0329, 0.6702], ["O", 0.6707, 0.6715, 0.692], ["O", 0.9897, 0.0119, 0.9625], ["O", 0.0688, 0.9933, 0.7298], ["O", 0.8108, 0.3009, 0.7885]]}, "structure_after_r2scan": {"lattice_angstrom": [[9.228, 5.328, 0.0], [-9.228, 5.328, 0.0], [0.0, 0.0, 45.657]], "sites_fractional": [["Si", 0.998, 0.5006, 0.5983], ["Si", 0.1646, 0.8324, 0.5987], ["Si", 0.0012, 0.9995, 0.5988], ["Si", 0.1649, 0.3308, 0.6002], ["Si", 0.3301, 0.6648, 0.6021], ["Si", 0.3308, 0.1684, 0.5988], ["Si", 0.5035, 0.4954, 0.6017], ["Si", 0.6646, 0.8275, 0.6017], ["Si", 0.4984, 0.0013, 0.6002], ["Si", 0.6658, 0.3303, 0.5999], ["Si", 0.8322, 0.6654, 0.5988], ["Si", 0.8312, 0.1627, 0.6025], ["C", 0.1685, 0.6667, 0.5858], ["C", 0.3312, 0.0002, 0.5867], ["C", 0.1651, 0.1668, 0.5848], ["C", 0.3342, 0.4997, 0.5886], ["C", 0.4986, 0.8315, 0.5885], ["C", 0.4991, 0.3302, 0.5858], ["C", 0.6656, 0.665, 0.5868], ["C", 0.8308, 0.9961, 0.5878], ["C", 0.6672, 0.1642, 0.5868], ["C", 0.8305, 0.4982, 0.5854], ["C", 0.9987, 0.8327, 0.5853], ["C", 0.998, 0.3317, 0.5876], ["Si", 0.1677, 0.6667, 0.5449], ["Si", 0.3329, 0.0002, 0.545], ["Si", 0.1666, 0.1669, 0.5444], ["Si", 0.3336, 0.5001, 0.546], ["Si", 0.4997, 0.8326, 0.5459], ["Si", 0.4997, 0.3328, 0.545], ["Si", 0.6665, 0.6664, 0.5453], ["Si", 0.8323, 0.999, 0.5457], ["Si", 0.6671, 0.1662, 0.5455], ["Si", 0.8323, 0.4994, 0.5447], ["Si", 0.9996, 0.8333, 0.5445], ["Si", 0.9992, 0.3326, 0.5456], ["C", 0.1667, 0.5, 0.5314], ["C", 0.3333, 0.8333, 0.5314], ["C", 0.1667, 1.0, 0.5314], ["C", 0.3333, 0.3333, 0.5314], ["C", 0.5, 0.6667, 0.5314], ["C", 0.5, 0.1667, 0.5314], ["C", 0.6667, 0.5, 0.5314], ["C", 0.8333, 0.8333, 0.5314], ["C", 0.6667, 1.0, 0.5314], ["C", 0.8333, 0.3333, 0.5314], ["C", 0.0, 0.6667, 0.5314], ["C", 0.0, 0.1667, 0.5314], ["Si", 0.1667, 0.5, 0.4899], ["Si", 0.3333, 0.8333, 0.4899], ["Si", 0.1667, 1.0, 0.4899], ["Si", 0.3333, 0.3333, 0.4899], ["Si", 0.5, 0.6667, 0.4899], ["Si", 0.5, 0.1667, 0.4899], ["Si", 0.6667, 0.5, 0.4899], ["Si", 0.8333, 0.8333, 0.4899], ["Si", 0.6667, 1.0, 0.4899], ["Si", 0.8333, 0.3333, 0.4899], ["Si", 0.0, 0.6667, 0.4899], ["Si", 0.0, 0.1667, 0.4899], ["C", 0.1667, 0.6667, 0.4761], ["C", 0.3333, 0.0, 0.4761], ["C", 0.1667, 0.1667, 0.4761], ["C", 0.3333, 0.5, 0.4761], ["C", 0.5, 0.8333, 0.4761], ["C", 0.5, 0.3333, 0.4761], ["C", 0.6667, 0.6667, 0.4761], ["C", 0.8333, 0.0, 0.4761], ["C", 0.6667, 0.1667, 0.4761], ["C", 0.8333, 0.5, 0.4761], ["C", 0.0, 0.8333, 0.4761], ["C", 0.0, 0.3333, 0.4761], ["Si", 0.1667, 0.6667, 0.4348], ["Si", 0.3333, 0.0, 0.4348], ["Si", 0.1667, 0.1667, 0.4348], ["Si", 0.3333, 0.5, 0.4348], ["Si", 0.5, 0.8333, 0.4348], ["Si", 0.5, 0.3333, 0.4348], ["Si", 0.6667, 0.6667, 0.4348], ["Si", 0.8333, 0.0, 0.4348], ["Si", 0.6667, 0.1667, 0.4348], ["Si", 0.8333, 0.5, 0.4348], ["Si", 0.0, 0.8333, 0.4348], ["Si", 0.0, 0.3333, 0.4348], ["C", 1.0, 0.5, 0.4211], ["C", 0.1667, 0.8333, 0.4211], ["C", 0.0, 0.0, 0.4211], ["C", 0.1667, 0.3333, 0.4211], ["C", 0.3333, 0.6667, 0.4211], ["C", 0.3333, 0.1667, 0.4211], ["C", 0.5, 0.5, 0.4211], ["C", 0.6667, 0.8333, 0.4211], ["C", 0.5, 1.0, 0.4211], ["C", 0.6667, 0.3333, 0.4211], ["C", 0.8333, 0.6667, 0.4211], ["C", 0.8333, 0.1667, 0.4211], ["Si", 1.0, 0.5, 0.3796], ["Si", 0.1667, 0.8333, 0.3796], ["Si", 0.0, 0.0, 0.3796], ["Si", 0.1667, 0.3333, 0.3796], ["Si", 0.3333, 0.6667, 0.3796], ["Si", 0.3333, 0.1667, 0.3796], ["Si", 0.5, 0.5, 0.3796], ["Si", 0.6667, 0.8333, 0.3796], ["Si", 0.5, 1.0, 0.3796], ["Si", 0.6667, 0.3333, 0.3796], ["Si", 0.8333, 0.6667, 0.3796], ["Si", 0.8333, 0.1667, 0.3796], ["C", 0.1667, 0.6667, 0.3658], ["C", 0.3333, 0.0, 0.3658], ["C", 0.1667, 0.1667, 0.3658], ["C", 0.3333, 0.5, 0.3658], ["C", 0.5, 0.8333, 0.3658], ["C", 0.5, 0.3333, 0.3658], ["C", 0.6667, 0.6667, 0.3658], ["C", 0.8333, 0.0, 0.3658], ["C", 0.6667, 0.1667, 0.3658], ["C", 0.8333, 0.5, 0.3658], ["C", 0.0, 0.8333, 0.3658], ["C", 0.0, 0.3333, 0.3658], ["H", 0.1667, 0.6667, 0.3424], ["H", 0.3333, 0.0, 0.3424], ["H", 0.1667, 0.1667, 0.3424], ["H", 0.3333, 0.5, 0.3424], ["H", 0.5, 0.8333, 0.3424], ["H", 0.5, 0.3333, 0.3424], ["H", 0.6667, 0.6667, 0.3424], ["H", 0.8333, 0.0, 0.3424], ["H", 0.6667, 0.1667, 0.3424], ["H", 0.8333, 0.5, 0.3424], ["H", 0.0, 0.8333, 0.3424], ["H", 0.0, 0.3333, 0.3424], ["Si", 0.0024, 0.5022, 0.0005], ["Si", 0.1652, 0.836, 0.0026], ["Si", 0.0004, 0.0027, 0.9995], ["Si", 0.1661, 0.3345, 0.0016], ["Si", 0.3369, 0.6699, 0.9998], ["Si", 0.3347, 0.1683, 0.0004], ["Si", 0.4969, 0.4945, 0.9988], ["Si", 0.6671, 0.8338, 0.0002], ["Si", 0.4949, 0.9955, 0.9989], ["Si", 0.671, 0.3348, 0.9995], ["Si", 0.8357, 0.6701, 0.0001], ["Si", 0.8356, 0.1693, 0.9998], ["C", 0.1697, 0.6688, 0.0141], ["C", 0.3344, 0.0022, 0.0139], ["C", 0.1675, 0.1668, 0.0139], ["C", 0.3351, 0.5021, 0.0132], ["C", 0.5018, 0.8349, 0.0138], ["C", 0.503, 0.3334, 0.0135], ["C", 0.6645, 0.664, 0.0125], ["C", 0.8338, 0.0013, 0.0136], ["C", 0.6646, 0.1644, 0.0121], ["C", 0.8347, 0.5022, 0.0135], ["C", 0.9987, 0.8365, 0.0147], ["C", 0.9998, 0.3354, 0.0145], ["Si", 0.1673, 0.6665, 0.0553], ["Si", 0.334, 0.0008, 0.0553], ["Si", 0.1663, 0.1659, 0.0551], ["Si", 0.334, 0.5008, 0.0549], ["Si", 0.5004, 0.8338, 0.0551], ["Si", 0.5008, 0.3335, 0.0549], ["Si", 0.6659, 0.6655, 0.0546], ["Si", 0.8336, 0.0003, 0.0549], ["Si", 0.6658, 0.1657, 0.0545], ["Si", 0.8334, 0.5004, 0.055], ["Si", 0.9993, 0.8342, 0.0555], ["Si", 0.9997, 0.3337, 0.0554], ["C", 0.1667, 0.5, 0.0688], ["C", 0.3333, 0.8333, 0.0688], ["C", 0.1667, 1.0, 0.0688], ["C", 0.3333, 0.3333, 0.0688], ["C", 0.5, 0.6667, 0.0688], ["C", 0.5, 0.1667, 0.0688], ["C", 0.6667, 0.5, 0.0688], ["C", 0.8333, 0.8333, 0.0688], ["C", 0.6667, 1.0, 0.0688], ["C", 0.8333, 0.3333, 0.0688], ["C", 0.0, 0.6667, 0.0688], ["C", 0.0, 0.1667, 0.0688], ["Si", 0.1667, 0.5, 0.1103], ["Si", 0.3333, 0.8333, 0.1103], ["Si", 0.1667, 1.0, 0.1103], ["Si", 0.3333, 0.3333, 0.1103], ["Si", 0.5, 0.6667, 0.1103], ["Si", 0.5, 0.1667, 0.1103], ["Si", 0.6667, 0.5, 0.1103], ["Si", 0.8333, 0.8333, 0.1103], ["Si", 0.6667, 1.0, 0.1103], ["Si", 0.8333, 0.3333, 0.1103], ["Si", 0.0, 0.6667, 0.1103], ["Si", 0.0, 0.1667, 0.1103], ["C", 0.1667, 0.6667, 0.1241], ["C", 0.3333, 0.0, 0.1241], ["C", 0.1667, 0.1667, 0.1241], ["C", 0.3333, 0.5, 0.1241], ["C", 0.5, 0.8333, 0.1241], ["C", 0.5, 0.3333, 0.1241], ["C", 0.6667, 0.6667, 0.1241], ["C", 0.8333, 0.0, 0.1241], ["C", 0.6667, 0.1667, 0.1241], ["C", 0.8333, 0.5, 0.1241], ["C", 0.0, 0.8333, 0.1241], ["C", 0.0, 0.3333, 0.1241], ["Si", 0.1667, 0.6667, 0.1655], ["Si", 0.3333, 0.0, 0.1655], ["Si", 0.1667, 0.1667, 0.1655], ["Si", 0.3333, 0.5, 0.1655], ["Si", 0.5, 0.8333, 0.1655], ["Si", 0.5, 0.3333, 0.1655], ["Si", 0.6667, 0.6667, 0.1655], ["Si", 0.8333, 0.0, 0.1655], ["Si", 0.6667, 0.1667, 0.1655], ["Si", 0.8333, 0.5, 0.1655], ["Si", 0.0, 0.8333, 0.1655], ["Si", 0.0, 0.3333, 0.1655], ["C", 1.0, 0.5, 0.1791], ["C", 0.1667, 0.8333, 0.1791], ["C", 0.0, 0.0, 0.1791], ["C", 0.1667, 0.3333, 0.1791], ["C", 0.3333, 0.6667, 0.1791], ["C", 0.3333, 0.1667, 0.1791], ["C", 0.5, 0.5, 0.1791], ["C", 0.6667, 0.8333, 0.1791], ["C", 0.5, 1.0, 0.1791], ["C", 0.6667, 0.3333, 0.1791], ["C", 0.8333, 0.6667, 0.1791], ["C", 0.8333, 0.1667, 0.1791], ["Si", 1.0, 0.5, 0.2206], ["Si", 0.1667, 0.8333, 0.2206], ["Si", 0.0, 0.0, 0.2206], ["Si", 0.1667, 0.3333, 0.2206], ["Si", 0.3333, 0.6667, 0.2206], ["Si", 0.3333, 0.1667, 0.2206], ["Si", 0.5, 0.5, 0.2206], ["Si", 0.6667, 0.8333, 0.2206], ["Si", 0.5, 1.0, 0.2206], ["Si", 0.6667, 0.3333, 0.2206], ["Si", 0.8333, 0.6667, 0.2206], ["Si", 0.8333, 0.1667, 0.2206], ["C", 0.1667, 0.6667, 0.2344], ["C", 0.3333, 0.0, 0.2344], ["C", 0.1667, 0.1667, 0.2344], ["C", 0.3333, 0.5, 0.2344], ["C", 0.5, 0.8333, 0.2344], ["C", 0.5, 0.3333, 0.2344], ["C", 0.6667, 0.6667, 0.2344], ["C", 0.8333, 0.0, 0.2344], ["C", 0.6667, 0.1667, 0.2344], ["C", 0.8333, 0.5, 0.2344], ["C", 0.0, 0.8333, 0.2344], ["C", 0.0, 0.3333, 0.2344], ["H", 0.1667, 0.6667, 0.2578], ["H", 0.3333, 0.0, 0.2578], ["H", 0.1667, 0.1667, 0.2578], ["H", 0.3333, 0.5, 0.2578], ["H", 0.5, 0.8333, 0.2578], ["H", 0.5, 0.3333, 0.2578], ["H", 0.6667, 0.6667, 0.2578], ["H", 0.8333, 0.0, 0.2578], ["H", 0.6667, 0.1667, 0.2578], ["H", 0.8333, 0.5, 0.2578], ["H", 0.0, 0.8333, 0.2578], ["H", 0.0, 0.3333, 0.2578], ["O", 0.1114, 0.6315, 0.787], ["O", 0.4983, 0.8679, 0.9128], ["Hf", 0.2058, 0.6363, 0.7495], ["O", 0.8545, 0.6913, 0.9641], ["O", 0.59, 0.0907, 0.8576], ["Si", 0.9847, 0.664, 0.7925], ["O", 0.4796, 0.4652, 0.9627], ["Si", 0.5005, 0.5632, 0.7024], ["O", 0.629, 0.0017, 0.7589], ["O", 0.3285, 0.0417, 0.8337], ["O", 0.9633, 0.5073, 0.727], ["O", 0.4831, 0.7045, 0.686], ["O", 0.2099, 0.5953, 0.697], ["O", 0.8311, 0.1519, 0.6379], ["Hf", 0.8314, 0.1484, 0.6816], ["O", 0.0067, 0.5151, 0.9648], ["O", 0.4853, 0.004, 0.6352], ["O", 0.4152, 0.4107, 0.6876], ["O", 0.6538, 0.8036, 0.6379], ["O", 0.3623, 0.378, 0.7857], ["Si", 0.1836, 0.9683, 0.8129], ["O", 0.9578, 0.7668, 0.9118], ["Si", 0.4438, 0.7708, 0.8799], ["O", 0.9992, 0.5291, 0.6334], ["O", 0.2398, 0.763, 0.9223], ["O", 0.3592, 0.8317, 0.8589], ["Hf", 0.6896, 0.0398, 0.8912], ["O", 0.8573, 0.0356, 0.8337], ["Si", 0.7329, 0.3715, 0.7903], ["Si", 0.7874, 0.9141, 0.8069], ["O", 0.6999, 0.203, 0.9143], ["Si", 0.8079, 0.629, 0.8989], ["O", 0.6907, 0.67, 0.9095], ["O", 0.0879, 0.2232, 0.8624], ["O", 0.8541, 0.6723, 0.6351], ["Hf", 0.8321, 0.1493, 0.7582], ["O", 0.0541, 0.7948, 0.8224], ["O", 0.6244, 0.0536, 0.684], ["O", 0.2137, 0.9739, 0.7788], ["O", 0.6163, 0.8313, 0.8022], ["O", 0.3423, 0.179, 0.9643], ["Si", 0.0168, 0.0782, 0.8456], ["Si", 0.4492, 0.9802, 0.8397], ["O", 0.4529, 0.5398, 0.7365], ["O", 0.4679, 0.9689, 0.9627], ["O", 0.584, 0.3082, 0.8088], ["Si", 0.029, 0.521, 0.6934], ["O", 0.3182, 0.6618, 0.6391], ["Hf", 0.0452, 0.6828, 0.9405], ["Hf", 0.5471, 0.3506, 0.6665], ["O", 0.353, 0.6884, 0.9637], ["O", 0.1426, 0.8151, 0.6346], ["Si", 0.1113, 0.8806, 0.7497], ["O", 0.0271, 0.0167, 0.6346], ["Si", 0.9099, 0.778, 0.8443], ["Si", 0.1615, 0.1634, 0.6485], ["O", 0.836, 0.6343, 0.8634], ["Si", 0.1063, 0.1347, 0.7179], ["O", 0.7969, 0.9404, 0.6853], ["Si", 0.4067, 0.3179, 0.9424], ["Si", 0.3355, 0.7067, 0.6731], ["Hf", 0.3932, 0.2845, 0.8191], ["O", 0.8422, 0.5315, 0.8056], ["Si", 0.3848, 0.8238, 0.9421], ["O", 0.7127, 0.4092, 0.7565], ["O", 0.8135, 0.7832, 0.8183], ["O", 0.6626, 0.3257, 0.6352], ["O", 0.1566, 0.8378, 0.9674], ["O", 0.3981, 0.7469, 0.7649], ["O", 0.1607, 0.3279, 0.9665], ["O", 0.4401, 0.1454, 0.68], ["O", 0.7766, 0.2373, 0.7246], ["O", 0.1846, 0.44, 0.7551], ["Hf", 0.0102, 0.2071, 0.9386], ["O", 0.8771, 0.0075, 0.7792], ["O", 0.8077, 0.4886, 0.9139], ["O", 0.4602, 0.9481, 0.8057], ["O", 0.6871, 0.3393, 0.9638], ["O", 0.159, 0.3055, 0.636], ["O", 0.6739, 0.8313, 0.9643], ["O", 0.1381, 0.1504, 0.6832], ["O", 0.3141, 0.1794, 0.6354], ["O", 0.9647, 0.7567, 0.7671], ["O", 0.8485, 0.0187, 0.9124], ["O", 0.9657, 0.3662, 0.68], ["O", 0.8524, 0.1813, 0.9643], ["O", 0.1895, 0.8052, 0.7346], ["Si", 0.3129, 0.4021, 0.7535], ["Si", 0.5241, 0.8816, 0.7818], ["O", 0.1355, 0.0905, 0.8193], ["O", 0.3796, 0.3717, 0.8534], ["O", 0.3499, 0.6023, 0.8846], ["O", 0.2478, 0.2496, 0.7361], ["O", 0.609, 0.8489, 0.8688], ["Si", 0.6754, 0.7926, 0.6725], ["Hf", 0.2438, 0.3882, 0.8858], ["Hf", 0.8181, 0.8383, 0.9375], ["O", 0.0058, 0.6501, 0.6807], ["O", 0.9661, 0.1551, 0.7229], ["O", 0.2807, 0.2954, 0.9194], ["O", 0.5244, 0.4862, 0.6361], ["O", 0.066, 0.3526, 0.9081], ["O", 0.5276, 0.3183, 0.9204], ["Si", 0.7786, 0.3901, 0.7258], ["O", 0.3529, 0.8598, 0.6805], ["O", 0.9928, 0.9292, 0.8619], ["O", 0.7029, 0.4145, 0.6981], ["Si", 0.6811, 0.3305, 0.9286], ["Si", 0.998, 0.6711, 0.6463], ["Si", 0.4746, 0.0228, 0.6701], ["O", 0.6703, 0.6574, 0.6911], ["O", 0.9903, 0.0064, 0.9625], ["O", 0.0734, 0.977, 0.7292], ["O", 0.8133, 0.2767, 0.7882]]}, "definitions": "The barrier for holes is the channel's valence edge less the insulator's, and that for electrons is the insulator's conduction edge less the channel's. By our own rule, the glass's valence edge passes over one filled level for every 20 anions, which in oxides usually puts it 0.2 to 0.7 eV under the highest, and with nitrogen can put it further. Its conduction edge passes over up to as many empty levels that are spread over fewer than ten atoms.", "run_times": ["r²SCAN and HSE06 on the channel's crystal (8 atoms): 8 s on 16 vCPUs (Intel Xeon).", "melt, quench and vibrations of the glass with PET-MAD, 6 runs (111 atoms): 2,100 to 2,562 s each on 4 vCPUs (AMD EPYC).", "r²SCAN relaxation of the glass in the DFT code, 6 runs (111 atoms): 136 to 384 s each on 16 vCPUs (AMD EPYC, Intel Xeon).", "levels of the glass in the DFT code, once with HSE06 and twice with dielectric-dependent PBE0, 6 runs (111 atoms): 381 to 595 s each on 16 vCPUs (AMD EPYC, Intel Xeon).", "melt and quench of the insulator on the channel with PET-MAD, 10 runs (282 atoms): 1,130 to 2,326 s each on 16 vCPUs (AMD EPYC).", "r²SCAN relaxation of the stack in the DFT code, 10 runs (378 atoms): 210 to 433 s each on 16 vCPUs (AMD EPYC, Intel Xeon)."]}